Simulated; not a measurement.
{"formula": "RbSc3O5", "space_group": "Pnma", "property": "relaxed structure and formation energy", "method": {"name": "r²SCAN", "program": "dft", "known_error": "On oxides and halides in our tests, it missed measured formation enthalpies by 0.07 eV per atom and volumes by 1% on average. Its competing phases and elements may have used any of our builds. Put on one zero, their energies agreed within 0.13 meV per atom in nine of ten, but about one magnetic run in fifty ended in another state."}, "notes": ["A learned potential took the relaxation's first steps, and DFT finished it. No distortion of lower symmetry was looked for, except any that an order of spins or orbitals brings, so the crystal may be unstable against one.", "The hull is built from a list of measured and predicted phases of these elements, in the same method. Most of those were relaxed by a learned potential and then loosely by DFT, which in a few left the potential's cell as it was.", "In our tests the cohesive energies of 22 transition metals missed by 0.4 eV per atom on average, and a compound carries its elements' errors in proportion.", "A label such as Sc1 counts that element's sites, in the structure's order.", "The formation energy is relative to bcc Rb, hcp Sc (ferromagnetic in r²SCAN, unlike the real metal; the moments lower that metal by about 40 meV per Sc atom) and O₂ molecules.", "Our list of phases has no other structure of this formula, so none was compared.", "The gap in r²SCAN is typically 20 to 30% too narrow, by our tests."], "structure": {"cell": {"a": 9.76, "b": 3.197, "c": 16.1}, "sites": [["Rb", "4c", 0.0386, 0.25, 0.1251], ["Sc", "4c", 0.0963, 0.25, 0.6618], ["Sc", "4c", 0.1935, 0.25, 0.3173], ["Sc", "4c", 0.3487, 0.25, 0.9883], ["O", "4c", 0.0249, 0.25, 0.4203], ["O", "4c", 0.2215, 0.25, 0.5544], ["O", "4c", 0.2228, 0.25, 0.8897], ["O", "4c", 0.3203, 0.25, 0.2179], ["O", "4c", 0.4218, 0.25, 0.7715]], "relaxed_in": "r²SCAN", "before_relaxation": {"source": "a guess, made by putting other elements into another crystal's structure, and relaxing or resizing it with learned potentials", "space_group": "Pnma", "cell": {"a": 9.727, "b": 3.197, "c": 16.154}, "sites": [["Rb", "4c", 0.0312, 0.25, 0.1236], ["Sc", "4c", 0.1037, 0.25, 0.6605], ["Sc", "4c", 0.1854, 0.25, 0.3154], ["Sc", "4c", 0.3484, 0.25, 0.9867], ["O", "4c", 0.0212, 0.25, 0.42], ["O", "4c", 0.2255, 0.25, 0.5513], ["O", "4c", 0.227, 0.25, 0.8862], ["O", "4c", 0.3092, 0.25, 0.2145], ["O", "4c", 0.4312, 0.25, 0.7706]]}}, "values": {"formation_energy_eV_per_atom": -3.467, "energy_above_hull_meV_per_atom": 0, "cohesive_energy_eV_per_atom": 6.47, "band_gap_eV": 4.43, "gap_is_direct": true, "least_direct_gap_eV": 4.43, "density_g_per_cm3": 3.97, "volume_Å3_per_atom": 13.96, "magnetic_order": "none", "dimensions_of_bonding": 3, "is_polar": false, "nearest_neighbours_Å": {"Sc–O": 2.01, "Rb–O": 2.88}, "neighbours": {"Rb": "8 O at 2.88 to 3.31 Å and 2 Rb at 3.20 Å", "Sc1": "6 O (3 at 2.01, 1 at 2.12 and 2 at 2.39 Å) [ScO₆ octahedron, uneven bonds, angles 80 to 105°]", "Sc2 and Sc3": "6 O at 2.01 to 2.34 Å [ScO₆ octahedron, uneven bonds, angles 80 to 103°]", "O1": "6 Sc at 2.26 to 2.39 Å", "O2 and O5": "3 Sc at 2.01 to 2.12 Å and 2 Rb at 2.88 to 3.05 Å", "O3": "3 Sc (1 at 2.01 and 2 at 2.14 Å) and 2 Rb at 3.02 Å", "O4": "3 Sc (2 at 2.01 and 1 at 2.02 Å) and 2 Rb at 3.13 and 3.31 Å"}, "shortest_distances_of_other_pairs_Å": {"Sc–Sc": 3.2, "Rb–Sc": 3.44}, "lowest_mixture_of_other_formulas": [{"formula": "Sc2O3", "space_group": "Ia-3", "share_of_atoms": 0.556, "formation_energy_eV_per_atom": -3.857, "structure_is_from": "the Materials Project"}, {"formula": "RbScO2", "space_group": "P6_3/mmc", "share_of_atoms": 0.444, "formation_energy_eV_per_atom": -2.935, "structure_is_from": "the Materials Project"}], "energy_above_that_mixture_meV_per_atom": -19}, "notes_on_the_results": {"notes": ["Through its 6 O, Sc1 shares edges with 7 Sc, and corners with 4 Sc (Sc–O–Sc 127 to 175°). Through its 6 O, Sc2 shares edges with 6 Sc, and corners with 3 Sc (Sc–O–Sc 127 to 175°). Through its 6 O, Sc3 shares edges with 9 Sc, and corners with 3 Sc (Sc–O–Sc 175°). That count leaves out Rb.", "The relaxed crystal is itself among the listed phases, one built by analogy with a form of RbIn₃O₅.", "No moments survive from a start with parallel spins.", "The band gap is direct, at Γ."]}, "run_times": {"relaxation_and_ground_state": ["The learned potential PET-MAD, first guess at the structure, which DFT may not use (36 atoms): 12 s on 4 vCPUs (AMD EPYC).", "r²SCAN single point (36 atoms, 20 k-points, spin-polarised): 46 s on 4 vCPUs (Intel Xeon).", "r²SCAN single point (36 atoms, 84 k-points): 14 s on 16 vCPUs (Intel Xeon).", "r²SCAN relaxation (36 atoms, 20 k-points, 6 steps): 24 s on 16 vCPUs (Intel Xeon).", "r²SCAN single point with band energies (36 atoms, 20 k-points, bands at 51 k-points): 21 s on 16 vCPUs (Intel Xeon).", "r²SCAN single point with band energies (36 atoms, 20 k-points, bands at 4 k-points): 11 s on 4 vCPUs (AMD EPYC).", "Together these used 20 vCPU-minutes."]}}